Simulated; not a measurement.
{"series": "added I (3/4 for each (1×1) cell), on bare fcc (100) faces of the class: metal", "what_changes": "the material, and with it the slab's cell and thickness", "about": "These values are gathered from the members' own records, and the series may have further members that aren't given here. A pair of members is compared in the methods that have both. The methods disagree on it if two put it in opposite orders, each by more than any stated margin, and it's otherwise too close to tell if one is within that margin. Signs are counted likewise. A percentage is null where the mean size is within the margin. Agreement between methods doesn't show that they're right.", "quantities": [{"quantity": "the mean energy of 1/2 I₂(g) → I(surface), in eV", "methods_and_checks": [{"for": ["bare Ag(100), at 9.0 per nm²", "bare Al(100), at 9.4 per nm²", "bare Au(100), at 8.9 per nm²", "bare Cu(100), at 11.8 per nm²", "bare Ir(100), at 10.2 per nm²", "bare Rh(100), at 10.5 per nm²"], "about": "r²SCAN+rVV10, on the lowest structures that a search on learned potentials and DFT's relaxations found. A mean or a change counts from the starting surface. RPBE and rev-vdW-DF2 are single points on the r²SCAN+rVV10 structures and lattice, and of those only rev-vdW-DF2 has dispersion. The cell keeps the untreated lattice, so a modified layer can be strained. Energies have no zero-point, thermal or spin–orbit terms, and none is a barrier. Against measurements, r²SCAN+rVV10 overbound atoms on metals by a mean 12% of their bonds (28% for halogens), where RPBE erred by 5%, and its shifts of levels were off by 38%. Both missed our marks."}, {"for": ["bare Ni(100), at 12.5 per nm²"], "about": "r²SCAN+rVV10, on the lowest structures that a search on learned potentials and DFT's relaxations found. A mean or a change counts from the starting surface. The cell keeps the untreated lattice, so a modified layer can be strained. Energies have no zero-point, thermal or spin–orbit terms, and none is a barrier. Against measurements, r²SCAN+rVV10 overbound atoms on metals by a mean 12% of their bonds (28% for halogens), where RPBE erred by 5%, and its shifts of levels were off by 38%. Both missed our marks."}], "members": [{"member": "bare Ag(100), at 9.0 per nm²", "note": "Back bonds broken in the cell: 32. Added atoms that lie beneath a neighbour: 3. Atoms other than H, N, O, S and halogens that lie over 1.2 Å from the starting places that they best match: 4 Ag (up to 7.4 Å; 4 lifted by over 1.5 Å, and at most 5.0). New bonds among the surface's own atoms: 4 Ag–Ag.", "r²SCAN+rVV10": -1.37, "RPBE": -0.77, "rev-vdW-DF2": -1.16}, {"member": "bare Al(100), at 9.4 per nm²", "note": "Back bonds broken in the cell: 38. Added atoms that lie beneath a neighbour: 0. Atoms other than H, N, O, S and halogens that lie over 1.2 Å from the starting places that they best match: 6 Al (up to 6.1 Å; 6 lifted by over 1.5 Å, and at most 4.3). New bonds among the surface's own atoms: 8 Al–Al.", "r²SCAN+rVV10": -1.45, "RPBE": -0.95, "rev-vdW-DF2": -1.35}, {"member": "bare Au(100), at 8.9 per nm²", "note": "Back bonds broken in the cell: 16. Added atoms that lie beneath a neighbour: 4. Atoms other than H, N, O, S and halogens that lie over 1.2 Å from the starting places that they best match: 2 Au (up to 6.2 Å; 2 lifted by over 1.5 Å, and at most 4.2). Of the added I, two lie only 3.25 Å apart, against 2.67 in I₂(g). That is beyond our limit for a bond, and they may be partly bonded or only crowded.", "r²SCAN+rVV10": -0.99, "RPBE": -0.34, "rev-vdW-DF2": -0.84}, {"member": "bare Cu(100), at 11.8 per nm²", "note": "Back bonds broken in the cell: 21. Added atoms that lie beneath a neighbour: 2. Atoms other than H, N, O, S and halogens that lie over 1.2 Å from the starting places that they best match: 3 Cu (up to 5.6 Å; 3 lifted by over 1.5 Å, and at most 5.0). New bonds among the surface's own atoms: 1 Cu–Cu. Its own record lists a doubt.", "r²SCAN+rVV10": -1.27, "RPBE": -0.55, "rev-vdW-DF2": -1.07}, {"member": "bare Ir(100), at 10.2 per nm²", "note": "Back bonds broken in the cell: 8. Added atoms that lie beneath a neighbour: 3. Atoms other than H, N, O, S and halogens that lie over 1.2 Å from the starting places that they best match: 1 Ir (up to 5.9 Å; 1 lifted by over 1.5 Å, and at most 4.0).", "r²SCAN+rVV10": -1.54, "RPBE": -0.76, "rev-vdW-DF2": -1.35}, {"member": "bare Ni(100), at 12.5 per nm²", "note": "Back bonds broken in the cell: 16. Added atoms that lie beneath a neighbour: 2. Atoms other than H, N, O, S and halogens that lie over 1.2 Å from the starting places that they best match: 2 Ni (up to 6.0 Å; 2 lifted by over 1.5 Å, and at most 5.0). Its own record lists a doubt.", "r²SCAN+rVV10": -1.5, "RPBE": -0.7, "rev-vdW-DF2": -1.23}, {"member": "bare Rh(100), at 10.5 per nm²", "note": "Back bonds broken in the cell: 8. Added atoms that lie beneath a neighbour: 1. Atoms other than H, N, O, S and halogens that lie over 1.2 Å from the starting places that they best match: 1 Rh (up to 4.7 Å; 1 lifted by over 1.5 Å, and at most 4.3). Its own record lists a doubt.", "r²SCAN+rVV10": -1.81, "RPBE": -0.94, "rev-vdW-DF2": -1.57}], "agreement": {"margin": 0.03, "RPBE against r²SCAN+rVV10": {"on_each_member's_sign": {"agree": 7, "disagree": 0}, "on_each_pair's_order": {"agree": 16, "disagree": 3, "too_close_to_tell": 2}, "mean_difference": 0.703, "mean_absolute_difference_as_percent_of_the_mean_size": 49.5, "mean_absolute_difference_in_changes_between_members_as_percent_of_their_mean_size": 52.4}, "rev-vdW-DF2 against r²SCAN+rVV10": {"on_each_member's_sign": {"agree": 7, "disagree": 0}, "on_each_pair's_order": {"agree": 19, "disagree": 1, "too_close_to_tell": 1}, "mean_difference": 0.194, "mean_absolute_difference_as_percent_of_the_mean_size": 13.7, "mean_absolute_difference_in_changes_between_members_as_percent_of_their_mean_size": 22.7}}}, {"quantity": "the change of the work function, in eV", "methods_and_checks": [{"for": ["bare Ag(100), at 9.0 per nm²", "bare Al(100), at 9.4 per nm²", "bare Au(100), at 8.9 per nm²", "bare Cu(100), at 11.8 per nm²", "bare Ir(100), at 10.2 per nm²", "bare Rh(100), at 10.5 per nm²"], "about": "r²SCAN+rVV10, on the lowest structures that a search on learned potentials and DFT's relaxations found. A mean or a change counts from the starting surface. RPBE and rev-vdW-DF2 are single points on the r²SCAN+rVV10 structures and lattice, and of those only rev-vdW-DF2 has dispersion. The cell keeps the untreated lattice, so a modified layer can be strained. Energies have no zero-point, thermal or spin–orbit terms, and none is a barrier. Against measurements, r²SCAN+rVV10 overbound atoms on metals by a mean 12% of their bonds (28% for halogens), where RPBE erred by 5%, and its shifts of levels were off by 38%. Both missed our marks. A rebuilt layer's shift of levels depends on the structure that its search ended in, which all the methods share. In 76 such layers a second search moved it by a mean 22% (0.24 eV) in r²SCAN+rVV10, and by up to 2 eV, with a change of sign. It moved 78 plain overlayers' shifts by a mean 4%, and seven of those by 0.05 to 0.5 eV."}, {"for": ["bare Ni(100), at 12.5 per nm²"], "about": "r²SCAN+rVV10, on the lowest structures that a search on learned potentials and DFT's relaxations found. A mean or a change counts from the starting surface. The cell keeps the untreated lattice, so a modified layer can be strained. Energies have no zero-point, thermal or spin–orbit terms, and none is a barrier. Against measurements, r²SCAN+rVV10 overbound atoms on metals by a mean 12% of their bonds (28% for halogens), where RPBE erred by 5%, and its shifts of levels were off by 38%. Both missed our marks. A rebuilt layer's shift of levels depends on the structure that its search ended in, which all the methods share. In 76 such layers a second search moved it by a mean 22% (0.24 eV) in r²SCAN+rVV10, and by up to 2 eV, with a change of sign. It moved 78 plain overlayers' shifts by a mean 4%, and seven of those by 0.05 to 0.5 eV."}], "members": [{"member": "bare Ag(100), at 9.0 per nm²", "r²SCAN+rVV10": 1.37, "RPBE": 1.3, "rev-vdW-DF2": 1.09}, {"member": "bare Al(100), at 9.4 per nm²", "r²SCAN+rVV10": 0.67, "RPBE": 0.67, "rev-vdW-DF2": 0.71}, {"member": "bare Au(100), at 8.9 per nm²", "r²SCAN+rVV10": 0.86, "RPBE": 0.82, "rev-vdW-DF2": 0.59}, {"member": "bare Cu(100), at 11.8 per nm²", "note": "Its own record lists a doubt.", "r²SCAN+rVV10": 1.29, "RPBE": 1.24, "rev-vdW-DF2": 1.08}, {"member": "bare Ir(100), at 10.2 per nm²", "r²SCAN+rVV10": 0.27, "RPBE": 0.26, "rev-vdW-DF2": 0.08}, {"member": "bare Ni(100), at 12.5 per nm²", "note": "Its own record lists a doubt.", "r²SCAN+rVV10": 0.92, "RPBE": 0.87, "rev-vdW-DF2": 0.68}, {"member": "bare Rh(100), at 10.5 per nm²", "note": "Its own record lists a doubt.", "r²SCAN+rVV10": 0.5, "RPBE": 0.45, "rev-vdW-DF2": 0.25}], "agreement": {"margin": 0.03, "RPBE against r²SCAN+rVV10": {"on_each_member's_sign": {"agree": 7, "disagree": 0}, "on_each_pair's_order": {"agree": 21, "disagree": 0}, "mean_difference": -0.0386, "mean_absolute_difference_as_percent_of_the_mean_size": 4.6, "mean_absolute_difference_in_changes_between_members_as_percent_of_their_mean_size": 5.8}, "rev-vdW-DF2 against r²SCAN+rVV10": {"on_each_member's_sign": {"agree": 7, "disagree": 0}, "on_each_pair's_order": {"agree": 18, "disagree": 1, "too_close_to_tell": 2}, "mean_difference": -0.2, "mean_absolute_difference_as_percent_of_the_mean_size": 25.2, "mean_absolute_difference_in_changes_between_members_as_percent_of_their_mean_size": 22.6}}}]}